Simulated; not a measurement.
{"formula": "BaAgP3O9", "space_group": "P2_12_12_1", "property": "spin–orbit splittings at the band edges", "method": {"name": "r²SCAN with spin–orbit coupling", "program": "dft", "known_error": "In our tests on 11 semiconductors with no atom heavier than tellurium, r²SCAN's split-off energies were typically 5% under the measured ones (in Carrier and Wei, arXiv:cond-mat/0403409), while its gaps are usually too narrow, and its spin splittings have had only one test against measurement (Sakano et al., arXiv:1205.3005)."}, "notes": ["The bands, and so the gap, were made self-consistent with spin–orbit coupling, with no atom moved.", "Coordinates of k are in the reciprocal axes of the conventional cell.", "The remaining notes are on the crystal's structure and ground state.", "r²SCAN puts Cu's and Ag's filled d levels too high, so such a compound's gap is typically 0.8 to 1.5 eV too narrow, and can close."], "structure": {"cell": {"a": 5.91, "b": 11.113, "c": 12.358}, "sites": [["Ag", "4a", 0.1029, 0.0166, 0.3665], ["Ba", "4a", 0.0958, 0.3904, 0.4187], ["P", "4a", 0.0896, 0.2956, 0.6854], ["P", "4a", 0.1055, 0.6537, 0.6432], ["P", "4a", 0.1113, 0.9138, 0.6317], ["O", "4a", -0.0075, 0.0627, 0.9308], ["O", "4a", 0.0139, 1.001, 0.5526], ["O", "4a", 0.0837, 0.1797, 0.763], ["O", "4a", 0.0766, 0.4021, 0.7732], ["O", "4a", 0.1062, 0.7815, 0.5806], ["O", "4a", 0.1154, 0.7979, 0.886], ["O", "4a", 0.1633, 0.0587, 0.1796], ["O", "4a", 0.1733, 0.3673, 0.1978], ["O", "4a", 0.1886, 0.6994, 0.1287]], "relaxed_in": "r²SCAN", "starting_structure": "a measured one from the Crystallography Open Database"}, "values": {"r²SCAN_gap_without_the_coupling_eV": 3.73, "r²SCAN_gap_with_the_coupling_eV": 3.68, "valence_top_at": "near k = (0.33, 0, 0)", "conduction_bottom_at": "Γ", "valence_spin_splitting_meV": 4, "conduction_spin_splitting_meV": 0, "conduction_spin_splitting_coefficient_α_eV_Å": "under 0.05"}, "ground_state": {"method": "r²SCAN", "program": "dft", "energy_above_hull_meV_per_atom": 0, "magnetic_order": "none"}, "notes_on_the_results": {"notes": ["Without the coupling, neither edge is a threefold level that lies clear of the other bands, so no split-off energy is given.", "Spins at the valence edge: the band's two branches lie 4.2 meV apart. The edge lies 0.177 Å⁻¹ from the zone-boundary point k = (0.5, 0, 0), where time reversal makes them meet, and 14 meV higher than the band there. That is more than the splitting, so the edge has been moved by something else, and no linear coefficient describes it.", "Spins at the conduction edge: the band's two branches lie within 1 meV of each other. Near Γ they have no splitting that is linear in k, or one with a coefficient under 0.05 eV Å."]}, "run_times": {"this_property": ["r²SCAN+SOC single point with band energies (56 atoms, 12 k-points, with a search for the band edges over many further k-points): 8.1 min on 16 vCPUs (AMD EPYC)."]}}